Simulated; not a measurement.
{"material": "amorphous Si₀.₈Al₀.₂O₁.₉ on 4H-SiC", "family": "amorphous insulators on GaN and silicon carbide", "design": {"channel": "4H-SiC", "host": "Si", "guest": "Al", "share": 0.2, "nitrogen": 0}, "what": "one periodic stack of amorphous Si₀.₈Al₀.₂O₁.₉ and 4H-SiC(0001), with two interfaces", "formula": "Al8C120H24O88Si152", "method": "Quenched from the melt with the learned potential PET-MAD, and partly relaxed in r²SCAN with the channel's inner planes held. The barriers use this stack's line-up, HSE06 edges for the channel, and dielectric-dependent PBE0 edges for the vibrating glass. The channel is two mirrored halves, whose backs are capped with hydrogen and face each other across a gap.", "check_against_measurements": {"summary": "Barriers for holes were compared with 18 photoemission values from three groups, mostly of simple oxides on GaN. A change of insulator within one group's values was 0.63 eV off, against 1.03 eV for predicting no change, but among the metal oxides alone it was hardly better than predicting no change. Barriers for electrons failed the same check (1.6 eV off, no better than no change), and oxynitrides, the interface's own dipole and the other properties are unchecked.", "properties": {"barrier for holes": {"bar": "missed, with an error in a change of 0.63 eV, where 0.5 was allowed and predicting no change gives 1.03", "least_change_taken_as_resolved": "0.65 eV"}}, "failed": {"barrier for electrons": "an error in a change of 1.63 eV, against a bar of 0.50 and 1.60 for predicting no change"}}, "known_limit": "Against 12 measured cases on GaN and SiC, ten of this method's conduction edges were within about 0.8 eV, as often high as low. MgO's was about 3 eV too low, and that of an oxide of Al and Ti 1.5 eV too high. So a change in the barrier for electrons between insulators was no better than predicting none.", "caveats": ["By our own rule, a cell is partly crystallised if its cations' strongest Bragg peak is over half a perfect crystal's. Glassy ones have 0.15 to 0.4 of it, and some lie between.", "The hybrid's gaps of these glasses can miss those of real films by about 2 eV either way. Silica's is 9.9 eV against a measured 8.9 (Afanas'ev and Stesmans, 2000), and MgO's barriers on GaN are 2.3 eV for holes and 0.1 for electrons, against a measured 1.2 and 2.8 (Supardan and colleagues, 2019)."], "against_photoemission": "This very pair wasn't compared. In the check's SiO₂ on 4H-SiC, the insulator's conduction edge over the channel's valence edge is 0.13 eV above one group's measured value, and the barrier for holes is 0.88 eV above one group's measured value. This design may miss by another amount.", "quench_ps": 13.8, "partly_crystallised": false, "strongest_bragg_peak_of_the_cations": 0.266, "barriers_ev": {"electrons": 3.2, "holes": 2.64}, "r2scan_gap_at_one_k_point_ev": 0.997, "largest_force_left_ev_angstrom": 0.147, "structure_from_learned_potential": {"lattice_angstrom": [[9.228, 5.328, 0.0], [-9.228, 5.328, 0.0], [0.0, 0.0, 46.399]], "sites_fractional": [["Si", 0.9972, 0.5016, 0.5906], ["Si", 0.1598, 0.8362, 0.5923], ["Si", 0.9986, 0.0039, 0.5892], ["Si", 0.1601, 0.3375, 0.5927], ["Si", 0.3351, 0.6727, 0.5911], ["Si", 0.3327, 0.1709, 0.5919], ["Si", 0.5099, 0.5052, 0.5924], ["Si", 0.6661, 0.8437, 0.5918], ["Si", 0.499, 0.0045, 0.5894], ["Si", 0.6705, 0.3398, 0.5901], ["Si", 0.8352, 0.6751, 0.5885], ["Si", 0.8301, 0.1696, 0.5895], ["C", 0.1655, 0.6708, 0.5784], ["C", 0.3293, 0.0019, 0.5786], ["C", 0.167, 0.1734, 0.5784], ["C", 0.3355, 0.5019, 0.5798], ["C", 0.4996, 0.8375, 0.5765], ["C", 0.5003, 0.3356, 0.5776], ["C", 0.6668, 0.6752, 0.5776], ["C", 0.8325, 0.0043, 0.5765], ["C", 0.6657, 0.1718, 0.5761], ["C", 0.8344, 0.5064, 0.5765], ["C", 0.0011, 0.8389, 0.5754], ["C", 0.9975, 0.3359, 0.5767], ["Si", 0.1664, 0.6678, 0.537], ["Si", 0.3321, 0.0, 0.5369], ["Si", 0.167, 0.1684, 0.5369], ["Si", 0.3338, 0.4999, 0.5375], ["Si", 0.5001, 0.8337, 0.5363], ["Si", 0.4997, 0.3334, 0.5367], ["Si", 0.6662, 0.6685, 0.5366], ["Si", 0.8328, 0.0002, 0.5362], ["Si", 0.6666, 0.1677, 0.5359], ["Si", 0.8337, 0.5009, 0.5361], ["Si", 0.0005, 0.8341, 0.5357], ["Si", 0.9996, 0.3335, 0.5363], ["C", 0.1667, 0.5, 0.5229], ["C", 0.3333, 0.8333, 0.5229], ["C", 0.1667, 1.0, 0.5229], ["C", 0.3333, 0.3333, 0.5229], ["C", 0.5, 0.6667, 0.5229], ["C", 0.5, 0.1667, 0.5229], ["C", 0.6667, 0.5, 0.5229], ["C", 0.8333, 0.8333, 0.5229], ["C", 0.6667, 1.0, 0.5229], ["C", 0.8333, 0.3333, 0.5229], ["C", 0.0, 0.6667, 0.5229], ["C", 0.0, 0.1667, 0.5229], ["Si", 0.1667, 0.5, 0.4821], ["Si", 0.3333, 0.8333, 0.4821], ["Si", 0.1667, 1.0, 0.4821], ["Si", 0.3333, 0.3333, 0.4821], ["Si", 0.5, 0.6667, 0.4821], ["Si", 0.5, 0.1667, 0.4821], ["Si", 0.6667, 0.5, 0.4821], ["Si", 0.8333, 0.8333, 0.4821], ["Si", 0.6667, 1.0, 0.4821], ["Si", 0.8333, 0.3333, 0.4821], ["Si", 0.0, 0.6667, 0.4821], ["Si", 0.0, 0.1667, 0.4821], ["C", 0.1667, 0.6667, 0.4685], ["C", 0.3333, 0.0, 0.4685], ["C", 0.1667, 0.1667, 0.4685], ["C", 0.3333, 0.5, 0.4685], ["C", 0.5, 0.8333, 0.4685], ["C", 0.5, 0.3333, 0.4685], ["C", 0.6667, 0.6667, 0.4685], ["C", 0.8333, 0.0, 0.4685], ["C", 0.6667, 0.1667, 0.4685], ["C", 0.8333, 0.5, 0.4685], ["C", 0.0, 0.8333, 0.4685], ["C", 0.0, 0.3333, 0.4685], ["Si", 0.1667, 0.6667, 0.4278], ["Si", 0.3333, 0.0, 0.4278], ["Si", 0.1667, 0.1667, 0.4278], ["Si", 0.3333, 0.5, 0.4278], ["Si", 0.5, 0.8333, 0.4278], ["Si", 0.5, 0.3333, 0.4278], ["Si", 0.6667, 0.6667, 0.4278], ["Si", 0.8333, 0.0, 0.4278], ["Si", 0.6667, 0.1667, 0.4278], ["Si", 0.8333, 0.5, 0.4278], ["Si", 0.0, 0.8333, 0.4278], ["Si", 0.0, 0.3333, 0.4278], ["C", 1.0, 0.5, 0.4144], ["C", 0.1667, 0.8333, 0.4144], ["C", 0.0, 0.0, 0.4144], ["C", 0.1667, 0.3333, 0.4144], ["C", 0.3333, 0.6667, 0.4144], ["C", 0.3333, 0.1667, 0.4144], ["C", 0.5, 0.5, 0.4144], ["C", 0.6667, 0.8333, 0.4144], ["C", 0.5, 1.0, 0.4144], ["C", 0.6667, 0.3333, 0.4144], ["C", 0.8333, 0.6667, 0.4144], ["C", 0.8333, 0.1667, 0.4144], ["Si", 1.0, 0.5, 0.3736], ["Si", 0.1667, 0.8333, 0.3736], ["Si", 0.0, 0.0, 0.3736], ["Si", 0.1667, 0.3333, 0.3736], ["Si", 0.3333, 0.6667, 0.3736], ["Si", 0.3333, 0.1667, 0.3736], ["Si", 0.5, 0.5, 0.3736], ["Si", 0.6667, 0.8333, 0.3736], ["Si", 0.5, 1.0, 0.3736], ["Si", 0.6667, 0.3333, 0.3736], ["Si", 0.8333, 0.6667, 0.3736], ["Si", 0.8333, 0.1667, 0.3736], ["C", 0.1667, 0.6667, 0.36], ["C", 0.3333, 0.0, 0.36], ["C", 0.1667, 0.1667, 0.36], ["C", 0.3333, 0.5, 0.36], ["C", 0.5, 0.8333, 0.36], ["C", 0.5, 0.3333, 0.36], ["C", 0.6667, 0.6667, 0.36], ["C", 0.8333, 0.0, 0.36], ["C", 0.6667, 0.1667, 0.36], ["C", 0.8333, 0.5, 0.36], ["C", 0.0, 0.8333, 0.36], ["C", 0.0, 0.3333, 0.36], ["H", 0.1667, 0.6667, 0.3369], ["H", 0.3333, 0.0, 0.3369], ["H", 0.1667, 0.1667, 0.3369], ["H", 0.3333, 0.5, 0.3369], ["H", 0.5, 0.8333, 0.3369], ["H", 0.5, 0.3333, 0.3369], ["H", 0.6667, 0.6667, 0.3369], ["H", 0.8333, 0.0, 0.3369], ["H", 0.6667, 0.1667, 0.3369], ["H", 0.8333, 0.5, 0.3369], ["H", 0.0, 0.8333, 0.3369], ["H", 0.0, 0.3333, 0.3369], ["Si", 0.0041, 0.5036, 0.0018], ["Si", 0.1756, 0.8394, 0.9963], ["Si", 0.0049, 0.0027, 0.0061], ["Si", 0.1721, 0.3398, 0.001], ["Si", 0.3371, 0.6648, 0.9995], ["Si", 0.3457, 0.1703, 0.9985], ["Si", 0.501, 0.5003, 0.0028], ["Si", 0.6666, 0.83, 0.0001], ["Si", 0.5043, 0.0045, 0.9988], ["Si", 0.6745, 0.3357, 0.0007], ["Si", 0.8325, 0.6682, 0.0006], ["Si", 0.8382, 0.1735, 0.0002], ["C", 0.1719, 0.6715, 0.0122], ["C", 0.3365, 0.0017, 0.0131], ["C", 0.1734, 0.1699, 0.0118], ["C", 0.3354, 0.5016, 0.0159], ["C", 0.5025, 0.8354, 0.0123], ["C", 0.5074, 0.3354, 0.0139], ["C", 0.6686, 0.6679, 0.015], ["C", 0.8361, 0.0027, 0.0122], ["C", 0.6714, 0.1688, 0.0142], ["C", 0.8364, 0.5039, 0.014], ["C", 0.0048, 0.8349, 0.0123], ["C", 0.0042, 0.3355, 0.0145], ["Si", 0.1684, 0.6683, 0.0536], ["Si", 0.3339, 0.9999, 0.0536], ["Si", 0.1686, 0.1675, 0.0545], ["Si", 0.3333, 0.5008, 0.0553], ["Si", 0.4998, 0.8334, 0.0537], ["Si", 0.5017, 0.3331, 0.0545], ["Si", 0.6665, 0.6665, 0.055], ["Si", 0.8332, 0.0005, 0.0546], ["Si", 0.667, 0.1671, 0.0544], ["Si", 0.833, 0.5002, 0.0546], ["Si", 0.0014, 0.8333, 0.0544], ["Si", 0.0007, 0.3341, 0.0547], ["C", 0.1667, 0.5, 0.0677], ["C", 0.3333, 0.8333, 0.0677], ["C", 0.1667, 1.0, 0.0677], ["C", 0.3333, 0.3333, 0.0677], ["C", 0.5, 0.6667, 0.0677], ["C", 0.5, 0.1667, 0.0677], ["C", 0.6667, 0.5, 0.0677], ["C", 0.8333, 0.8333, 0.0677], ["C", 0.6667, 1.0, 0.0677], ["C", 0.8333, 0.3333, 0.0677], ["C", 0.0, 0.6667, 0.0677], ["C", 0.0, 0.1667, 0.0677], ["Si", 0.1667, 0.5, 0.1085], ["Si", 0.3333, 0.8333, 0.1085], ["Si", 0.1667, 1.0, 0.1085], ["Si", 0.3333, 0.3333, 0.1085], ["Si", 0.5, 0.6667, 0.1085], ["Si", 0.5, 0.1667, 0.1085], ["Si", 0.6667, 0.5, 0.1085], ["Si", 0.8333, 0.8333, 0.1085], ["Si", 0.6667, 1.0, 0.1085], ["Si", 0.8333, 0.3333, 0.1085], ["Si", 0.0, 0.6667, 0.1085], ["Si", 0.0, 0.1667, 0.1085], ["C", 0.1667, 0.6667, 0.1221], ["C", 0.3333, 0.0, 0.1221], ["C", 0.1667, 0.1667, 0.1221], ["C", 0.3333, 0.5, 0.1221], ["C", 0.5, 0.8333, 0.1221], ["C", 0.5, 0.3333, 0.1221], ["C", 0.6667, 0.6667, 0.1221], ["C", 0.8333, 0.0, 0.1221], ["C", 0.6667, 0.1667, 0.1221], ["C", 0.8333, 0.5, 0.1221], ["C", 0.0, 0.8333, 0.1221], ["C", 0.0, 0.3333, 0.1221], ["Si", 0.1667, 0.6667, 0.1628], ["Si", 0.3333, 0.0, 0.1628], ["Si", 0.1667, 0.1667, 0.1628], ["Si", 0.3333, 0.5, 0.1628], ["Si", 0.5, 0.8333, 0.1628], ["Si", 0.5, 0.3333, 0.1628], ["Si", 0.6667, 0.6667, 0.1628], ["Si", 0.8333, 0.0, 0.1628], ["Si", 0.6667, 0.1667, 0.1628], ["Si", 0.8333, 0.5, 0.1628], ["Si", 0.0, 0.8333, 0.1628], ["Si", 0.0, 0.3333, 0.1628], ["C", 1.0, 0.5, 0.1762], ["C", 0.1667, 0.8333, 0.1762], ["C", 0.0, 0.0, 0.1762], ["C", 0.1667, 0.3333, 0.1762], ["C", 0.3333, 0.6667, 0.1762], ["C", 0.3333, 0.1667, 0.1762], ["C", 0.5, 0.5, 0.1762], ["C", 0.6667, 0.8333, 0.1762], ["C", 0.5, 1.0, 0.1762], ["C", 0.6667, 0.3333, 0.1762], ["C", 0.8333, 0.6667, 0.1762], ["C", 0.8333, 0.1667, 0.1762], ["Si", 1.0, 0.5, 0.2171], ["Si", 0.1667, 0.8333, 0.2171], ["Si", 0.0, 0.0, 0.2171], ["Si", 0.1667, 0.3333, 0.2171], ["Si", 0.3333, 0.6667, 0.2171], ["Si", 0.3333, 0.1667, 0.2171], ["Si", 0.5, 0.5, 0.2171], ["Si", 0.6667, 0.8333, 0.2171], ["Si", 0.5, 1.0, 0.2171], ["Si", 0.6667, 0.3333, 0.2171], ["Si", 0.8333, 0.6667, 0.2171], ["Si", 0.8333, 0.1667, 0.2171], ["C", 0.1667, 0.6667, 0.2307], ["C", 0.3333, 0.0, 0.2307], ["C", 0.1667, 0.1667, 0.2307], ["C", 0.3333, 0.5, 0.2307], ["C", 0.5, 0.8333, 0.2307], ["C", 0.5, 0.3333, 0.2307], ["C", 0.6667, 0.6667, 0.2307], ["C", 0.8333, 0.0, 0.2307], ["C", 0.6667, 0.1667, 0.2307], ["C", 0.8333, 0.5, 0.2307], ["C", 0.0, 0.8333, 0.2307], ["C", 0.0, 0.3333, 0.2307], ["H", 0.1667, 0.6667, 0.2537], ["H", 0.3333, 0.0, 0.2537], ["H", 0.1667, 0.1667, 0.2537], ["H", 0.3333, 0.5, 0.2537], ["H", 0.5, 0.8333, 0.2537], ["H", 0.5, 0.3333, 0.2537], ["H", 0.6667, 0.6667, 0.2537], ["H", 0.8333, 0.0, 0.2537], ["H", 0.6667, 0.1667, 0.2537], ["H", 0.8333, 0.5, 0.2537], ["H", 0.0, 0.8333, 0.2537], ["H", 0.0, 0.3333, 0.2537], ["Si", 0.3336, 0.6519, 0.6599], ["O", 0.565, 0.7009, 0.8139], ["Si", 0.6455, 0.4534, 0.6467], ["O", 0.3393, 0.6377, 0.9647], ["O", 0.3402, 0.8673, 0.9027], ["O", 0.8477, 0.6931, 0.6237], ["O", 0.7622, 0.3976, 0.7157], ["O", 0.2107, 0.7809, 0.766], ["O", 0.909, 0.9274, 0.7233], ["Si", 0.5136, 0.5872, 0.9016], ["O", 0.9368, 0.8481, 0.6713], ["O", 0.6037, 0.5263, 0.7163], ["O", 0.179, 0.9006, 0.8133], ["Al", 0.5129, 0.1714, 0.946], ["O", 0.8206, 0.1956, 0.7239], ["O", 0.3633, 0.4771, 0.9194], ["Si", 0.8572, 0.3439, 0.9508], ["Si", 0.0505, 0.4094, 0.6478], ["Si", 0.2416, 0.2895, 0.7095], ["O", 0.3762, 0.1864, 0.9645], ["O", 0.4899, 0.9411, 0.7755], ["Si", 0.1739, 0.1204, 0.8948], ["O", 0.6633, 0.5468, 0.7891], ["O", 0.9576, 0.6483, 0.7955], ["O", 0.0888, 0.1612, 0.9204], ["O", 0.3404, 0.6842, 0.6256], ["Si", 0.7244, 0.8251, 0.8247], ["O", 0.4821, 0.4964, 0.9683], ["O", 0.5381, 0.1872, 0.91], ["Si", 0.9573, 0.5198, 0.8975], ["O", 0.6519, 0.6404, 0.9229], ["O", 0.826, 0.1471, 0.849], ["O", 0.0135, 0.0054, 0.8801], ["O", 0.7856, 0.9702, 0.8054], ["Si", 0.365, 0.2043, 0.661], ["O", 0.0233, 0.8729, 0.7662], ["O", 0.6646, 0.8755, 0.6271], ["Si", 0.9244, 0.2049, 0.6973], ["O", 0.4323, 0.5841, 0.6679], ["O", 0.8088, 0.5194, 0.8931], ["Al", 0.4576, 0.9681, 0.6856], ["O", 0.993, 0.9866, 0.6241], ["O", 0.0783, 0.2555, 0.7133], ["O", 0.2867, 0.6774, 0.8515], ["Si", 0.5544, 0.1112, 0.7839], ["Si", 0.8411, 0.8996, 0.6911], ["O", 0.7959, 0.0443, 0.9019], ["O", 0.8902, 0.3967, 0.7659], ["O", 0.5132, 0.0262, 0.9646], ["O", 0.899, 0.3706, 0.918], ["O", 0.5165, 0.012, 0.6243], ["Si", 0.9791, 0.8403, 0.6386], ["Si", 0.9879, 0.838, 0.7321], ["Al", 0.6878, 0.4871, 0.8674], ["Si", 0.757, 0.7544, 0.9454], ["O", 0.0863, 0.5135, 0.8123], ["Si", 0.3407, 0.4915, 0.9527], ["O", 0.2205, 0.1625, 0.8236], ["O", 0.3354, 0.4664, 0.7196], ["O", 0.6745, 0.8176, 0.9656], ["Al", 0.1901, 0.8414, 0.9233], ["O", 0.1363, 0.8917, 0.7158], ["O", 0.5556, 0.5097, 0.6265], ["Al", 0.4053, 0.7907, 0.8774], ["O", 0.7636, 0.5521, 0.6711], ["O", 0.1533, 0.4567, 0.7613], ["O", 0.2946, 0.1994, 0.7289], ["Al", 0.5321, 0.6153, 0.6981], ["O", 0.1274, 0.8385, 0.6278], ["O", 0.1919, 0.3577, 0.9662], ["O", 0.9897, 0.4848, 0.6255], ["O", 0.4262, 0.1305, 0.7977], ["Al", 0.2954, 0.0468, 0.7167], ["Si", 0.7762, 0.3021, 0.7404], ["Si", 0.0237, 0.4067, 0.7846], ["O", 0.6724, 0.7902, 0.6933], ["O", 0.6316, 0.0449, 0.6723], ["Si", 0.8194, 0.1315, 0.814], ["O", 0.5527, 0.9807, 0.8709], ["Si", 0.2997, 0.0645, 0.8225], ["O", 0.3304, 0.1695, 0.6273], ["O", 0.2854, 0.2556, 0.8753], ["O", 0.7128, 0.8693, 0.8574], ["Si", 0.3164, 0.5352, 0.7502], ["O", 0.6931, 0.3256, 0.9635], ["O", 0.2383, 0.0231, 0.9083], ["O", 0.8772, 0.0567, 0.68], ["O", 0.982, 0.4863, 0.9673], ["O", 0.5454, 0.5086, 0.8759], ["O", 0.9662, 0.2456, 0.7978], ["O", 0.3847, 0.7062, 0.7421], ["O", 0.8463, 0.1975, 0.965], ["Si", 0.6621, 0.0217, 0.6396], ["O", 0.0634, 0.667, 0.9139], ["Si", 0.7193, 0.0145, 0.8702], ["O", 0.3624, 0.0701, 0.6799], ["Si", 0.8047, 0.6052, 0.8102], ["O", 0.8856, 0.6692, 0.724], ["O", 0.1894, 0.392, 0.8451], ["Si", 0.1493, 0.5217, 0.8448], ["O", 0.2563, 0.2493, 0.6762], ["O", 0.4068, 0.9624, 0.7246], ["O", 0.7568, 0.4838, 0.8346], ["O", 0.1793, 0.8487, 0.9619], ["O", 0.8225, 0.6757, 0.9659], ["Al", 0.4256, 0.048, 0.8871], ["Si", 0.0955, 0.8017, 0.7859], ["O", 0.8283, 0.7554, 0.825], ["Si", 0.3698, 0.845, 0.7517], ["O", 0.3668, 0.791, 0.678], ["Si", 0.2823, 0.3114, 0.8422], ["O", 0.4337, 0.4199, 0.8254], ["O", 0.6887, 0.3604, 0.6251], ["O", 0.4972, 0.722, 0.8946], ["O", 0.5243, 0.3324, 0.6676], ["O", 0.1696, 0.5325, 0.6681], ["O", 0.411, 0.5127, 0.7739], ["O", 0.8076, 0.1555, 0.6247], ["O", 0.8927, 0.8962, 0.932], ["O", 0.618, 0.2101, 0.7555], ["Si", 0.7531, 0.5382, 0.7068], ["O", 0.1295, 0.3391, 0.6276], ["Si", 0.9339, 0.0257, 0.9088], ["Si", 0.5162, 0.5414, 0.8006], ["O", 0.6857, 0.1555, 0.8059], ["O", 0.3674, 0.0657, 0.8532], ["O", 0.9327, 0.3117, 0.6718], ["O", 0.0265, 0.489, 0.8691]]}, "structure_after_r2scan": {"lattice_angstrom": [[9.228, 5.328, 0.0], [-9.228, 5.328, 0.0], [0.0, 0.0, 46.399]], "sites_fractional": [["Si", 0.9948, 0.4969, 0.5905], ["Si", 0.1581, 0.8323, 0.5919], ["Si", 0.9961, 0.9995, 0.5892], ["Si", 0.158, 0.3336, 0.5924], ["Si", 0.3328, 0.6681, 0.591], ["Si", 0.3303, 0.1665, 0.5916], ["Si", 0.5073, 0.5006, 0.5922], ["Si", 0.6637, 0.8395, 0.5914], ["Si", 0.4968, 0.0008, 0.5891], ["Si", 0.6677, 0.3352, 0.5895], ["Si", 0.833, 0.6705, 0.5884], ["Si", 0.8276, 0.1653, 0.5893], ["C", 0.1635, 0.6668, 0.5784], ["C", 0.3276, 0.9986, 0.5783], ["C", 0.1647, 0.1694, 0.5785], ["C", 0.3336, 0.4983, 0.5797], ["C", 0.4968, 0.8335, 0.5764], ["C", 0.4976, 0.3314, 0.5774], ["C", 0.6647, 0.6712, 0.5776], ["C", 0.8311, 0.0008, 0.5764], ["C", 0.6637, 0.1681, 0.5759], ["C", 0.8325, 0.5024, 0.5764], ["C", 0.9989, 0.8351, 0.5752], ["C", 0.9953, 0.332, 0.5765], ["Si", 0.166, 0.6671, 0.5371], ["Si", 0.3319, 0.9994, 0.5369], ["Si", 0.1666, 0.1678, 0.537], ["Si", 0.3337, 0.4992, 0.5375], ["Si", 0.4996, 0.833, 0.5363], ["Si", 0.4992, 0.3327, 0.5367], ["Si", 0.6659, 0.668, 0.5367], ["Si", 0.8327, 0.9998, 0.5362], ["Si", 0.6663, 0.1673, 0.5359], ["Si", 0.8336, 0.5004, 0.5361], ["Si", 0.0002, 0.8336, 0.5357], ["Si", 0.9991, 0.3328, 0.5363], ["C", 0.1667, 0.5, 0.5229], ["C", 0.3333, 0.8333, 0.5229], ["C", 0.1667, 1.0, 0.5229], ["C", 0.3333, 0.3333, 0.5229], ["C", 0.5, 0.6667, 0.5229], ["C", 0.5, 0.1667, 0.5229], ["C", 0.6667, 0.5, 0.5229], ["C", 0.8333, 0.8333, 0.5229], ["C", 0.6667, 1.0, 0.5229], ["C", 0.8333, 0.3333, 0.5229], ["C", 0.0, 0.6667, 0.5229], ["C", 0.0, 0.1667, 0.5229], ["Si", 0.1667, 0.5, 0.4821], ["Si", 0.3333, 0.8333, 0.4821], ["Si", 0.1667, 1.0, 0.4821], ["Si", 0.3333, 0.3333, 0.4821], ["Si", 0.5, 0.6667, 0.4821], ["Si", 0.5, 0.1667, 0.4821], ["Si", 0.6667, 0.5, 0.4821], ["Si", 0.8333, 0.8333, 0.4821], ["Si", 0.6667, 1.0, 0.4821], ["Si", 0.8333, 0.3333, 0.4821], ["Si", 0.0, 0.6667, 0.4821], ["Si", 0.0, 0.1667, 0.4821], ["C", 0.1667, 0.6667, 0.4685], ["C", 0.3333, 0.0, 0.4685], ["C", 0.1667, 0.1667, 0.4685], ["C", 0.3333, 0.5, 0.4685], ["C", 0.5, 0.8333, 0.4685], ["C", 0.5, 0.3333, 0.4685], ["C", 0.6667, 0.6667, 0.4685], ["C", 0.8333, 0.0, 0.4685], ["C", 0.6667, 0.1667, 0.4685], ["C", 0.8333, 0.5, 0.4685], ["C", 0.0, 0.8333, 0.4685], ["C", 0.0, 0.3333, 0.4685], ["Si", 0.1667, 0.6667, 0.4278], ["Si", 0.3333, 0.0, 0.4278], ["Si", 0.1667, 0.1667, 0.4278], ["Si", 0.3333, 0.5, 0.4278], ["Si", 0.5, 0.8333, 0.4278], ["Si", 0.5, 0.3333, 0.4278], ["Si", 0.6667, 0.6667, 0.4278], ["Si", 0.8333, 0.0, 0.4278], ["Si", 0.6667, 0.1667, 0.4278], ["Si", 0.8333, 0.5, 0.4278], ["Si", 0.0, 0.8333, 0.4278], ["Si", 0.0, 0.3333, 0.4278], ["C", 1.0, 0.5, 0.4144], ["C", 0.1667, 0.8333, 0.4144], ["C", 0.0, 0.0, 0.4144], ["C", 0.1667, 0.3333, 0.4144], ["C", 0.3333, 0.6667, 0.4144], ["C", 0.3333, 0.1667, 0.4144], ["C", 0.5, 0.5, 0.4144], ["C", 0.6667, 0.8333, 0.4144], ["C", 0.5, 1.0, 0.4144], ["C", 0.6667, 0.3333, 0.4144], ["C", 0.8333, 0.6667, 0.4144], ["C", 0.8333, 0.1667, 0.4144], ["Si", 1.0, 0.5, 0.3736], ["Si", 0.1667, 0.8333, 0.3736], ["Si", 0.0, 0.0, 0.3736], ["Si", 0.1667, 0.3333, 0.3736], ["Si", 0.3333, 0.6667, 0.3736], ["Si", 0.3333, 0.1667, 0.3736], ["Si", 0.5, 0.5, 0.3736], ["Si", 0.6667, 0.8333, 0.3736], ["Si", 0.5, 1.0, 0.3736], ["Si", 0.6667, 0.3333, 0.3736], ["Si", 0.8333, 0.6667, 0.3736], ["Si", 0.8333, 0.1667, 0.3736], ["C", 0.1667, 0.6667, 0.36], ["C", 0.3333, 0.0, 0.36], ["C", 0.1667, 0.1667, 0.36], ["C", 0.3333, 0.5, 0.36], ["C", 0.5, 0.8333, 0.36], ["C", 0.5, 0.3333, 0.36], ["C", 0.6667, 0.6667, 0.36], ["C", 0.8333, 0.0, 0.36], ["C", 0.6667, 0.1667, 0.36], ["C", 0.8333, 0.5, 0.36], ["C", 0.0, 0.8333, 0.36], ["C", 0.0, 0.3333, 0.36], ["H", 0.1667, 0.6667, 0.3369], ["H", 0.3333, 0.0, 0.3369], ["H", 0.1667, 0.1667, 0.3369], ["H", 0.3333, 0.5, 0.3369], ["H", 0.5, 0.8333, 0.3369], ["H", 0.5, 0.3333, 0.3369], ["H", 0.6667, 0.6667, 0.3369], ["H", 0.8333, 0.0, 0.3369], ["H", 0.6667, 0.1667, 0.3369], ["H", 0.8333, 0.5, 0.3369], ["H", 0.0, 0.8333, 0.3369], ["H", 0.0, 0.3333, 0.3369], ["Si", 0.0024, 0.5007, 0.0013], ["Si", 0.174, 0.8359, 0.9962], ["Si", 0.0036, 0.0002, 0.0059], ["Si", 0.1703, 0.3367, 0.0009], ["Si", 0.3355, 0.6623, 0.9991], ["Si", 0.3441, 0.1678, 0.9982], ["Si", 0.5, 0.4983, 0.0026], ["Si", 0.666, 0.8277, 0.9998], ["Si", 0.5031, 0.0018, 0.9985], ["Si", 0.6729, 0.3332, 0.0004], ["Si", 0.831, 0.6651, 0.0005], ["Si", 0.837, 0.1709, 0.0002], ["C", 0.1704, 0.6685, 0.012], ["C", 0.3352, 0.9992, 0.0129], ["C", 0.1723, 0.1675, 0.012], ["C", 0.3344, 0.4994, 0.0157], ["C", 0.5017, 0.833, 0.012], ["C", 0.5061, 0.3336, 0.0137], ["C", 0.6675, 0.6657, 0.0149], ["C", 0.8348, 0.0005, 0.0123], ["C", 0.67, 0.1664, 0.014], ["C", 0.8354, 0.5015, 0.0138], ["C", 0.0035, 0.8325, 0.0122], ["C", 0.0033, 0.3335, 0.0144], ["Si", 0.1682, 0.6676, 0.0534], ["Si", 0.3338, 0.9995, 0.0534], ["Si", 0.1683, 0.167, 0.0544], ["Si", 0.3331, 0.5006, 0.055], ["Si", 0.4995, 0.8328, 0.0534], ["Si", 0.5017, 0.3328, 0.0542], ["Si", 0.6661, 0.666, 0.0548], ["Si", 0.8329, 0.0002, 0.0546], ["Si", 0.6668, 0.1668, 0.0542], ["Si", 0.8326, 0.4997, 0.0544], ["Si", 0.0012, 0.833, 0.0543], ["Si", 0.0007, 0.3339, 0.0545], ["C", 0.1667, 0.5, 0.0677], ["C", 0.3333, 0.8333, 0.0677], ["C", 0.1667, 1.0, 0.0677], ["C", 0.3333, 0.3333, 0.0677], ["C", 0.5, 0.6667, 0.0677], ["C", 0.5, 0.1667, 0.0677], ["C", 0.6667, 0.5, 0.0677], ["C", 0.8333, 0.8333, 0.0677], ["C", 0.6667, 1.0, 0.0677], ["C", 0.8333, 0.3333, 0.0677], ["C", 0.0, 0.6667, 0.0677], ["C", 0.0, 0.1667, 0.0677], ["Si", 0.1667, 0.5, 0.1085], ["Si", 0.3333, 0.8333, 0.1085], ["Si", 0.1667, 1.0, 0.1085], ["Si", 0.3333, 0.3333, 0.1085], ["Si", 0.5, 0.6667, 0.1085], ["Si", 0.5, 0.1667, 0.1085], ["Si", 0.6667, 0.5, 0.1085], ["Si", 0.8333, 0.8333, 0.1085], ["Si", 0.6667, 1.0, 0.1085], ["Si", 0.8333, 0.3333, 0.1085], ["Si", 0.0, 0.6667, 0.1085], ["Si", 0.0, 0.1667, 0.1085], ["C", 0.1667, 0.6667, 0.1221], ["C", 0.3333, 0.0, 0.1221], ["C", 0.1667, 0.1667, 0.1221], ["C", 0.3333, 0.5, 0.1221], ["C", 0.5, 0.8333, 0.1221], ["C", 0.5, 0.3333, 0.1221], ["C", 0.6667, 0.6667, 0.1221], ["C", 0.8333, 0.0, 0.1221], ["C", 0.6667, 0.1667, 0.1221], ["C", 0.8333, 0.5, 0.1221], ["C", 0.0, 0.8333, 0.1221], ["C", 0.0, 0.3333, 0.1221], ["Si", 0.1667, 0.6667, 0.1628], ["Si", 0.3333, 0.0, 0.1628], ["Si", 0.1667, 0.1667, 0.1628], ["Si", 0.3333, 0.5, 0.1628], ["Si", 0.5, 0.8333, 0.1628], ["Si", 0.5, 0.3333, 0.1628], ["Si", 0.6667, 0.6667, 0.1628], ["Si", 0.8333, 0.0, 0.1628], ["Si", 0.6667, 0.1667, 0.1628], ["Si", 0.8333, 0.5, 0.1628], ["Si", 0.0, 0.8333, 0.1628], ["Si", 0.0, 0.3333, 0.1628], ["C", 1.0, 0.5, 0.1762], ["C", 0.1667, 0.8333, 0.1762], ["C", 0.0, 0.0, 0.1762], ["C", 0.1667, 0.3333, 0.1762], ["C", 0.3333, 0.6667, 0.1762], ["C", 0.3333, 0.1667, 0.1762], ["C", 0.5, 0.5, 0.1762], ["C", 0.6667, 0.8333, 0.1762], ["C", 0.5, 1.0, 0.1762], ["C", 0.6667, 0.3333, 0.1762], ["C", 0.8333, 0.6667, 0.1762], ["C", 0.8333, 0.1667, 0.1762], ["Si", 1.0, 0.5, 0.2171], ["Si", 0.1667, 0.8333, 0.2171], ["Si", 0.0, 0.0, 0.2171], ["Si", 0.1667, 0.3333, 0.2171], ["Si", 0.3333, 0.6667, 0.2171], ["Si", 0.3333, 0.1667, 0.2171], ["Si", 0.5, 0.5, 0.2171], ["Si", 0.6667, 0.8333, 0.2171], ["Si", 0.5, 1.0, 0.2171], ["Si", 0.6667, 0.3333, 0.2171], ["Si", 0.8333, 0.6667, 0.2171], ["Si", 0.8333, 0.1667, 0.2171], ["C", 0.1667, 0.6667, 0.2307], ["C", 0.3333, 0.0, 0.2307], ["C", 0.1667, 0.1667, 0.2307], ["C", 0.3333, 0.5, 0.2307], ["C", 0.5, 0.8333, 0.2307], ["C", 0.5, 0.3333, 0.2307], ["C", 0.6667, 0.6667, 0.2307], ["C", 0.8333, 0.0, 0.2307], ["C", 0.6667, 0.1667, 0.2307], ["C", 0.8333, 0.5, 0.2307], ["C", 0.0, 0.8333, 0.2307], ["C", 0.0, 0.3333, 0.2307], ["H", 0.1667, 0.6667, 0.2537], ["H", 0.3333, 0.0, 0.2537], ["H", 0.1667, 0.1667, 0.2537], ["H", 0.3333, 0.5, 0.2537], ["H", 0.5, 0.8333, 0.2537], ["H", 0.5, 0.3333, 0.2537], ["H", 0.6667, 0.6667, 0.2537], ["H", 0.8333, 0.0, 0.2537], ["H", 0.6667, 0.1667, 0.2537], ["H", 0.8333, 0.5, 0.2537], ["H", 0.0, 0.8333, 0.2537], ["H", 0.0, 0.3333, 0.2537], ["Si", 0.3276, 0.6392, 0.6596], ["O", 0.5593, 0.6832, 0.8136], ["Si", 0.6384, 0.4408, 0.6465], ["O", 0.3356, 0.6329, 0.9642], ["O", 0.3373, 0.8535, 0.9024], ["O", 0.846, 0.6867, 0.6235], ["O", 0.7509, 0.3771, 0.7155], ["O", 0.1979, 0.7614, 0.7655], ["O", 0.8936, 0.9055, 0.7232], ["Si", 0.5097, 0.5747, 0.9014], ["O", 0.9318, 0.8364, 0.6712], ["O", 0.5917, 0.5054, 0.7155], ["O", 0.1677, 0.881, 0.813], ["Al", 0.5085, 0.1642, 0.9455], ["O", 0.8118, 0.1778, 0.7234], ["O", 0.3593, 0.4679, 0.9194], ["Si", 0.8533, 0.3379, 0.9507], ["Si", 0.0448, 0.4001, 0.6476], ["Si", 0.2323, 0.2704, 0.7096], ["O", 0.3745, 0.1823, 0.9641], ["O", 0.4783, 0.9184, 0.775], ["Si", 0.1705, 0.106, 0.8945], ["O", 0.6552, 0.5275, 0.7886], ["O", 0.947, 0.6263, 0.7955], ["O", 0.0858, 0.1515, 0.9192], ["O", 0.3372, 0.6748, 0.6255], ["Si", 0.7185, 0.8045, 0.825], ["O", 0.4798, 0.4936, 0.968], ["O", 0.5331, 0.1757, 0.9094], ["Si", 0.9551, 0.5091, 0.8971], ["O", 0.6489, 0.6329, 0.9226], ["O", 0.8212, 0.129, 0.8484], ["O", 0.0108, 0.9917, 0.8795], ["O", 0.7829, 0.9486, 0.8053], ["Si", 0.3581, 0.1895, 0.6609], ["O", 0.0092, 0.8512, 0.7663], ["O", 0.661, 0.87, 0.6266], ["Si", 0.9163, 0.1884, 0.697], ["O", 0.419, 0.5633, 0.6677], ["O", 0.8102, 0.5148, 0.892], ["Al", 0.4528, 0.9561, 0.6855], ["O", 0.9884, 0.9784, 0.6241], ["O", 0.0691, 0.2364, 0.713], ["O", 0.2809, 0.6613, 0.8508], ["Si", 0.5448, 0.0882, 0.7837], ["Si", 0.831, 0.8819, 0.6907], ["O", 0.7922, 0.0312, 0.9013], ["O", 0.8817, 0.3778, 0.7656], ["O", 0.5111, 0.0216, 0.9642], ["O", 0.8918, 0.3599, 0.9177], ["O", 0.5137, 0.007, 0.624], ["Si", 0.9769, 0.833, 0.6384], ["Si", 0.9739, 0.8176, 0.7322], ["Al", 0.6829, 0.471, 0.8671], ["Si", 0.754, 0.7474, 0.9452], ["O", 0.0788, 0.4932, 0.812], ["Si", 0.3378, 0.4868, 0.9526], ["O", 0.2136, 0.1444, 0.8233], ["O", 0.326, 0.4465, 0.7196], ["O", 0.6746, 0.8142, 0.9652], ["Al", 0.1883, 0.8292, 0.9234], ["O", 0.1216, 0.8728, 0.7154], ["O", 0.5524, 0.5013, 0.6263], ["Al", 0.3987, 0.7758, 0.8767], ["O", 0.7565, 0.5367, 0.6711], ["O", 0.1438, 0.4359, 0.761], ["O", 0.2829, 0.1781, 0.7288], ["Al", 0.5224, 0.5964, 0.6974], ["O", 0.1256, 0.8334, 0.6274], ["O", 0.1895, 0.3525, 0.966], ["O", 0.984, 0.4755, 0.6253], ["O", 0.4171, 0.108, 0.7976], ["Al", 0.2821, 0.0254, 0.7163], ["Si", 0.7667, 0.2827, 0.7403], ["Si", 0.0146, 0.3863, 0.7843], ["O", 0.6624, 0.7702, 0.6917], ["O", 0.6266, 0.0366, 0.6722], ["Si", 0.8128, 0.1092, 0.8134], ["O", 0.5481, 0.9658, 0.8703], ["Si", 0.2903, 0.0438, 0.8224], ["O", 0.3258, 0.1602, 0.6271], ["O", 0.2828, 0.2395, 0.8749], ["O", 0.7083, 0.8527, 0.8574], ["Si", 0.3068, 0.516, 0.75], ["O", 0.6906, 0.3212, 0.963], ["O", 0.2344, 0.0092, 0.9083], ["O", 0.8672, 0.0395, 0.6797], ["O", 0.9786, 0.4808, 0.9668], ["O", 0.541, 0.492, 0.8762], ["O", 0.9575, 0.2243, 0.7969], ["O", 0.3718, 0.6859, 0.7414], ["O", 0.8446, 0.1931, 0.9649], ["Si", 0.658, 0.015, 0.6393], ["O", 0.0639, 0.6544, 0.9137], ["Si", 0.7142, 0.9981, 0.8697], ["O", 0.3538, 0.0539, 0.6797], ["Si", 0.7937, 0.581, 0.8103], ["O", 0.8733, 0.6487, 0.7241], ["O", 0.1832, 0.3741, 0.8449], ["Si", 0.1437, 0.5043, 0.8445], ["O", 0.2486, 0.2329, 0.6762], ["O", 0.3933, 0.942, 0.7243], ["O", 0.7416, 0.4554, 0.8341], ["O", 0.1768, 0.8405, 0.9617], ["O", 0.8188, 0.6686, 0.9658], ["Al", 0.4219, 0.0337, 0.8868], ["Si", 0.083, 0.781, 0.7859], ["O", 0.8173, 0.729, 0.8261], ["Si", 0.3568, 0.8241, 0.7514], ["O", 0.3668, 0.7801, 0.6776], ["Si", 0.2762, 0.2937, 0.8419], ["O", 0.4267, 0.4017, 0.8249], ["O", 0.683, 0.351, 0.6245], ["O", 0.492, 0.7073, 0.8931], ["O", 0.5172, 0.3181, 0.6671], ["O", 0.1616, 0.5259, 0.6677], ["O", 0.4035, 0.4964, 0.7737], ["O", 0.8032, 0.1489, 0.6244], ["O", 0.8909, 0.8861, 0.9313], ["O", 0.6088, 0.1883, 0.7553], ["Si", 0.7425, 0.5182, 0.7066], ["O", 0.1266, 0.3336, 0.6273], ["Si", 0.9313, 0.0144, 0.908], ["Si", 0.509, 0.5237, 0.8003], ["O", 0.6767, 0.1293, 0.8054], ["O", 0.3576, 0.0436, 0.853], ["O", 0.9289, 0.2976, 0.6716], ["O", 0.0215, 0.4734, 0.8689]]}, "definitions": "The barrier for holes is the channel's valence edge less the insulator's, and that for electrons is the insulator's conduction edge less the channel's. By our own rule, the glass's valence edge passes over one filled level for every 20 anions, which in oxides usually puts it 0.2 to 0.7 eV under the highest, and with nitrogen can put it further. Its conduction edge passes over up to as many empty levels that are spread over fewer than ten atoms.", "run_times": ["r²SCAN and HSE06 on the channel's crystal (8 atoms): 8 s on 16 vCPUs (Intel Xeon).", "melt, quench and vibrations of the glass with PET-MAD, 6 runs (116 atoms): 2,184 to 2,346 s each on 4 vCPUs (AMD EPYC).", "r²SCAN relaxation of the glass in the DFT code, 6 runs (116 atoms): 107 to 225 s each on 16 vCPUs (AMD EPYC, Intel Xeon).", "levels of the glass in the DFT code, once with HSE06 and twice with dielectric-dependent PBE0, 6 runs (116 atoms): 189 to 423 s each on 16 vCPUs (AMD EPYC).", "melt and quench of the insulator on the channel with PET-MAD, 10 runs (296 atoms): 712 to 4,034 s each on 16 vCPUs (AMD EPYC, Intel Xeon).", "r²SCAN relaxation of the stack in the DFT code, 10 runs (392 atoms): 170 to 347 s each on 16 vCPUs (AMD EPYC, Intel Xeon)."]}